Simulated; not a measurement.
{"formula": "CaLa4Pt4", "space_group": "I4/m", "property": "plasma frequency and Fermi velocity", "method": {"name": "r²SCAN", "program": "The DFT code and BoltzTraP2 26.3.1", "known_error": "In our tests on 28 metals, its plasma frequencies missed the measured ones by 13% in the median and were mostly too high, most of all in the magnets Fe and FeSn, at 1.7 and 2.6 times the measured."}, "notes": ["BoltzTraP2 interpolated the bands from 352 irreducible k-points. The sums over the Fermi surface are at 300 K, without spin–orbit coupling. The plasma frequency is Drude's, unscreened. All electrons are taken to have one mean free path λ, which isn't calculated. Correlations that make electrons heavier are left out."], "values": {"plasma_frequency_eV": 3.36, "rms_fermi_velocity_1e5_m_per_s": 4.22, "resistivity_times_mean_free_path_1e-16_ohm_m2": 19.5, "lowest_plasma_frequency_eV": 2.86, "highest_plasma_frequency_eV": 4.2, "resistivity_times_mean_free_path_along_best_axis_1e-16_ohm_m2": 12.6, "resistivity_times_mean_free_path_along_worst_axis_1e-16_ohm_m2": 26.7}, "structure": {"cell": {"a": 9.481, "c": 5.922}, "sites": [["Ca", "2a", 0, 0, 0], ["La", "8h", 0.1874, 0.3952, 0], ["Pt", "8h", 0.1034, 0.7026, 0]], "relaxed_in": "r²SCAN", "starting_structure": "a calculated one from the Alexandria database"}, "ground_state": {"method": "r²SCAN", "program": "dft", "energy_above_hull_meV_per_atom": 39, "magnetic_order": "none"}, "notes_on_the_results": {"notes": ["The plasma frequency is 2.86 eV in the ab plane and 4.20 along c, with a root mean square of 3.36. On their own k-mesh, these sums have 0.72 states per eV and atom at the Fermi level.", "The resistivity times λ is 26.7 × 10⁻¹⁶ Ω m² in the ab plane and 12.6 along c, with a harmonic mean of 19.5."]}, "run_times": {"this_property": ["r²SCAN single point with band energies (9 atoms, 180 k-points, bands at 50 k-points): 27 s on 4 vCPUs (AMD EPYC).", "r²SCAN single point with band energies, 4 runs (9 atoms, 180 k-points): from 12 s (bands at 112 k-points) to 32 s (bands at 320 k-points) on 16 vCPUs (AMD EPYC), summing to 96 s.", "BoltzTraP2, band interpolation and Boltzmann transport, 3 runs (9 atoms, 5 bands): from 3 s (50 irreducible k-points) to 4 s (352 irreducible k-points) on 4 vCPUs (AMD EPYC), summing to 10 s.", "Together these used 28 vCPU-minutes."]}}